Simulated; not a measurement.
{"formula": "Ca3Mn(SO4)2(OH)6·3H2O", "space_group": "P6_3/mmc", "property": "band gap", "method": {"name": "HSE06, without phonons or spin–orbit coupling", "program": "dft", "known_error": "In our tests on 44 magnetic insulators of 3d metals, HSE06 missed the measured gap, mostly an edge of absorption, by 0.7 eV on average, and was usually too wide."}, "notes": ["Excitations within a partly filled d shell can absorb light far below this gap.", "The remaining notes are on the crystal's structure and ground state.", "The crystal's relaxation began in space group P-62c with 70 atoms in the primitive cell, and ended within 0.03 Å of the higher symmetry of space group P6_3/mmc.", "r²SCAN+U can choose the wrong magnetic order, or give one to a crystal that really has none."], "caution": "The crystal's structure or ground state is in some doubt; see the notes after the results.", "structure": {"cell": {"a": 8.484, "c": 10.794}, "sites": [["Ca", "6h", 0.1514, 0.3028, 0.25], ["Mn", "2a", 0, 0, 0], ["H", "12k", 0.156, 0.312, 0.5584], ["H", "12k", 0.4495, 0.899, 0.6808], ["S", "4f", "1/3", "2/3", 0.025], ["O", "4f", "1/3", "2/3", 0.6125], ["O", "6h", 0.5076, 0.0152, 0.25], ["O", "12k", 0.1017, 0.2034, 0.6105], ["O", "12k", 0.2381, 0.4762, 0.0683]], "relaxed_in": "r²SCAN+U (U = 1.7 eV on Mn)", "starting_structure": "a measured one from the Crystallography Open Database"}, "values": {"band_gap_eV": 4.63, "gap_type": "indirect", "valence_top_at": "Γ", "conduction_bottom_at": "M", "least_direct_gap_eV": 4.67, "least_direct_gap_at": "Γ", "sizes_of_the_largest_moments_within_atomic_spheres_μB": {"Mn": 2.7}}, "ground_state": {"method": "r²SCAN+U", "program": "dft", "energy_above_hull_meV_per_atom": 0, "band_gap_eV": 3.31, "magnetic_order": "antiferromagnetic", "kind_of_order_is_decided_in_this_method": false}, "notes_on_the_results": {"notes": ["The remaining notes are on the crystal's structure and ground state.", "The magnetic order is undecided, since the lowest states are too close to rank with confidence.", "The gap depends on the order: in r²SCAN+U and on the same k-points, another state, with a net moment of 3.0 μB per formula unit, has a gap that is 0.18 eV narrower."]}, "run_times": {"this_property": ["HSE06 single point with band energies (70 atoms, 18 k-points, bands at 2 k-points, spin-polarised): 89 s on 32 vCPUs (AMD EPYC)."]}}